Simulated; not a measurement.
{"formula": "Ti5Ge3", "space_group": "P6_3/mcm", "property": "dilute substitutional solute", "of": {"solute": "Se"}, "method": {"name": "r²SCAN supercell, relaxed in a fixed cell and corrected for its strain", "program": "dft", "known_error": "In pure non-magnetic metals, plain r²SCAN missed 22 measured heats of solution by 0.13 eV on average and up to 0.5, 32 changes of volume by 0.6 Å³ and up to 3.8, with transition metals' the worst, and 18 bindings with a vacancy by 0.07 eV and up to 0.2, and all three heats at saturation were 0.3 to 0.7 eV too high; no compound was checked."}, "notes": ["One atom of Se took the place of one of Ge or Ti in a supercell of 96 atoms that repeats every 10.4 Å, and the atoms were relaxed in the fixed cell. Each of three unlike sites was calculated.", "An element's sites are numbered in the order in which the structure lists them."], "values": {"replaces": "Ge", "heat_of_solution_from_its_element_eV": -2.3, "chemical_potential_of_the_replaced_atom_for_that_heat_from_its_element_eV": -1.94, "heat_of_solution_at_saturation_eV": 0.36, "change_of_volume_Å3_per_solute_atom": -0.9}, "structure": {"cell": {"a": 7.55, "c": 5.194}, "sites": [["Ti", "4d", "1/3", "2/3", 0], ["Ti", "6g", 0.251, 0, 0.25], ["Ge", "6g", 0.6109, 0, 0.25]], "relaxed_in": "r²SCAN", "starting_structure": "a measured one from the Crystallography Open Database"}, "ground_state": {"method": "r²SCAN", "program": "dft", "energy_above_hull_meV_per_atom": 0, "magnetic_order": "none"}, "notes_on_the_results": {"notes": ["Its heat of solution on Ge is −2.30 eV, counted from trigonal Se (space group P3_121), so dissolving it gives off heat. That is for the growth of the host that favours the solute most, with a chemical potential, counted from the element at 0 K, of −1.94 eV for Ge, in equilibrium with solid Ti₂Ge from Alexandria. The heat would be −0.48 eV on Ti2 and 2.25 eV on Ti1, in the growth that favours each. So those differences needn't be site preferences. The Se prefers the site of Ge to that of Ti2 by 2.61 eV where the host is grown poorest in Ge, and the site of Ge to that of Ti2 by 0.51 eV where it is poorest in Ti. At saturation the heat on Ge is 0.36 eV, with chemical potentials, counted from the elements at 0 K, of −2.43 eV for Se and −1.71 eV for Ge, in equilibrium with solid Ti₅Se₄ from the Materials Project and solid Ti₂Se from the Materials Project. The higher the heat at saturation, the less dissolves.", "With the Se on Ge, relaxing moves the nearest atoms: 9 Ti by under 0.01 Å on average; 2 Ge by 0.05 Å outwards. The Se ends 0.04 Å off the site, and as nearest neighbours has 9 Ti at 2.57 to 2.78 Å and 2 Ge at 3.16 Å. By the cell's stress and the host's bulk modulus, each atom of Se would shrink the crystal by 0.9 Å³, or 5% of a mean atom's volume. This state has no moments, and no run started with one on the solute.", "On Ti2 the Se would change the volume by +9.8 Å³, ends 2.09 Å off the site, and has 5 Ti at 2.44 to 2.55 Å. On Ti1 it would change the volume by +5.7 Å³, and has 4 Ti at 2.46 to 2.76 Å and 6 Ge at 2.62 to 3.08 Å.", "No site between the atoms was calculated. Each cell was relaxed again after the Se had been pushed 0.3 Å off its place, so that no symmetry could hold it. That lowered the cell's energy by 1.60 eV for the lone Se on Ti2 and 0.05 eV for the lone Se on Ti1, and the results above are for those forms. A lower form may still have been missed. Zero-point motion and the entropy of vibrations are left out."]}, "run_times": {"this_property": ["Choice of a supercell: 2 s on 16 vCPUs (AMD EPYC).", "r²SCAN single point (16 atoms, 900 k-points): 51 s on 4 vCPUs (Intel Xeon).", "r²SCAN single point, 8 runs: from 14 s (16 atoms, 900 k-points) to 9.0 min (96 atoms, 12 k-points, spin-polarised) on 16 vCPUs (AMD EPYC), summing to 42 min.", "r²SCAN single point (96 atoms, 150 k-points): 7.9 min on 32 vCPUs (AMD EPYC).", "r²SCAN relaxation in a fixed cell, 10 runs (96 atoms, 12 k-points): from 61 s (4 steps) to 5.4 min (spin-polarised, 4 steps) on 16 vCPUs (AMD EPYC), summing to 26 min.", "r²SCAN single point, 3 runs (96 atoms): from 2.6 min (12 k-points, spin-polarised) to 18 min (150 k-points, spin-polarised) on 16 vCPUs (AMD EPYC), summing to 29 min.", "r²SCAN relaxation in a fixed cell, 3 runs (96 atoms, 12 k-points): from 76 s (4 steps) to 19 min (spin-polarised, 13 steps) on 16 vCPUs (AMD EPYC), summing to 39 min.", "Together these used 41 vCPU-hours.", "Its runs, timed or not, include those on the perfect crystal, but not any shared ones behind its elements' energies and its competing phases."]}}